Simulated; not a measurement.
{"title": "On fluorinated bixbyite In₂O₃(111), with 3.4 F per nm², one In atom takes 3 HCOO in exchange for the surface's halide", "sort": "ligand exchange", "process": "A model of a step in thermal atomic layer etching. Materials and reagents are varied systematically, so this pair needn't be a known or workable etch.", "surface": "fluorinated bixbyite In₂O₃(111), with 3.4 F per nm². The reacting atom is one of the top In atoms, chosen for its bonds to F. It starts with 3 O and 3 F as neighbours, of which no F is terminal.", "notation": "Each energy is that of its equation's right side less the left, so it's negative where energy is released. What isn't in square brackets is a gas.", "series": [{"series": "On fluorides and fluorinated surfaces, a metal atom takes 3 HCOO in exchange for the surface's halide", "what_changes": "the surface", "here": "fluorinated bixbyite In₂O₃(111), with 3.4 F per nm²"}, {"series": "On fluorinated bixbyite In₂O₃(111), with 3.4 F per nm², one In atom takes 3 of an anionic ligand in exchange for the surface's halide", "what_changes": "the ligand", "here": "HCOO"}, {"series": "On fluorinated bixbyite In₂O₃(111), with 3.4 F per nm², one In atom takes one HCOO after another", "what_changes": "their number", "here": 3}, {"series": "On fluorides and fluorinated surfaces, a metal atom takes as many HCOO as its valence", "what_changes": "the surface", "here": "fluorinated bixbyite In₂O₃(111), with 3.4 F per nm²"}], "method": {"slab": "The slab was cut from the bulk crystal, with 3 trilayers, of which the lowest is held. Some of the top layer's O were each exchanged for two F, at places that were sought with the learned potential PET-MAD and ranked in r²SCAN+rVV10. Its back has the same ending, which is held too. For this record DFT relaxed all but the 43 held atoms of the slab's 126 (In₄₈O₆₆F₁₂), in a periodic cell of 14.32 by 14.32 Å at 120° (1.78 nm²) that is 27.5 Å high.", "dft": "Plane-wave PAW DFT in our DFT code, with a cutoff of 570 eV (around which the plane waves fade out), a 2×2 mesh of k-points shifted from Γ by 0.5 and 0.5 of a step, Gaussian smearing of 0.02 eV and a dipole correction. Each gas is one molecule in a box, at the same cutoff. Structures were converged on r²SCAN+rVV10's own forces, to 0.03 eV/Å unless a doubt says otherwise, by our optimiser, in which a learned potential only chooses the next point. Each energy is then a single point with a search for lower electronic states, magnetic ones included. The values in HSE06-D3(BJ), rev-vdW-DF2, RPBE and ωB97M-V are such single points on r²SCAN+rVV10's structures, and not those methods' own minima or saddles. RPBE has no dispersion term, so can put a state that dispersion binds, as it does a large adsorbed molecule, far too high.", "search": "Each changed surface was searched with the potential PET-MAD-S 1.6, learned from r²SCAN without spin, with D3(BJ) added, in 432 to 576 relaxations from random starts, short hot dynamics, ligands placed anew and hops of anions. Only forms in which every ligand is whole and bonded to the reacting atom, and no other metal atom has moved by over 1.6 Å, were counted. Those counts include a deeper search, from new starts and with more moves of anions, for the surface with 2 HCOO on its In atom and 2 F fewer, the surface with 3 HCOO on its In atom and 3 F fewer and the surface without its In atom and 3 F. The vacancy was also searched without the limit on moves, which gained 0.1 eV at most. Molecules' shapes and spins were searched with the learned potential OrbMol-v2. DFT relaxed the lowest one or few of each, and its own lowest is given. A lower form may exist."}, "known_errors": ["This sort missed our check against the temperatures at which chlorosilanes and TiCl₄ begin to etch fluoride powders, which tests only an order. Over 17 cases, the energy of an atom's whole removal from one flat face in r²SCAN+rVV10 put 28 of 38 like pairs (74%) in the measured order, where the mark was 75% and chance gives 50%. Those cases rest on seven slabs, and no other ligand or sort of surface was tested.", "A search with twice the effort and another seed led DFT to a form of one of the changed surfaces over 0.1 eV lower in 11 of 46 repeated cases (by up to 1.33 eV). Those repeats were made without any deeper search. On halides, slabs with 1.5 to 2.1 times the atoms changed 12 cases' energies by 0.076 eV on average (2.1% of their mean size), and by at most 0.22. VASP, on the same structures and where it found the same total moments, changed 26 cases' energies by 0.035 eV on average (1.3% of their mean size), and by at most 0.18. A finer k-mesh changed 24 cases' energies by 0.007 eV on average (0.2% of their mean size), and by at most 0.08.", "With two or more ligands on the atom, one search alone can miss a far lower form. ", "Molecules and crystals passed our check of the changes between like cases, against measured or tabulated enthalpies, which include the vibrations that these energies lack. r²SCAN+rVV10's mean errors, with their shares of the enthalpies' mean size, were 0.17 eV (5%) for 19 sublimations of halides, 0.10 eV (9%) for 13 gaseous dimers and adducts, 0.31 eV (33%) for 9 gas reactions that each exchange two to four F for Cl (half of it from InF₃ alone) and 0.33 eV (35%) for 4 reactions that form gaseous acetylacetonates. In the first two groups its values mostly lie above the enthalpies. On r²SCAN+rVV10's structures the four shares were 4, 8, 50 and 52% in HSE06-D3(BJ); 11, 10, 39 and 46% in rev-vdW-DF2; 43, 42, 41 and 53% in RPBE; 4, 5, 35 and 24% in ωB97M-V.", "Energies are electronic ones, extrapolated to no smearing, with no zero-point, thermal or entropy terms and no spin–orbit coupling. They hold for this slab and coverage, and the slab's size wasn't varied for this case.", "These are differences between minima. No barrier was calculated, nor any decomposition of the ligands, and each gas is the one written molecule, though some would condense or form larger ones."], "values": [{"quantity": "energy to take up the last ligand from its acid", "definition": "[the surface with 2 HCOO on its In atom and 2 F fewer] + HCOOH → [the surface with 3 HCOO on its In atom and 3 F fewer] + HF", "eV": {"r²SCAN+rVV10": 0.0, "HSE06-D3(BJ)": -0.04, "rev-vdW-DF2": 0.11, "RPBE": 0.59, "ωB97M-V": -0.06}, "agreement": "The 4 methods with dispersion disagree on the sign, and span 0.17 eV."}, {"quantity": "energy for the atom to leave with its ligands", "definition": "[the surface with 3 HCOO on its In atom and 3 F fewer] → [the surface without its In atom and 3 F] + In(HCOO)₃", "eV": {"r²SCAN+rVV10": 5.17, "HSE06-D3(BJ)": 4.99, "rev-vdW-DF2": 3.96, "RPBE": 1.38, "ωB97M-V": 5.47}, "agreement": "The 4 methods with dispersion agree on the sign, and span 1.51 eV, or 29% of r²SCAN+rVV10's value. RPBE, without dispersion, has the same sign as r²SCAN+rVV10."}, {"quantity": "energy for the atom to leave as its plain halide", "definition": "[the starting surface] → [the surface without its In atom and 3 F] + InF₃", "eV": {"r²SCAN+rVV10": 6.65, "HSE06-D3(BJ)": 6.17, "rev-vdW-DF2": 5.54, "RPBE": 3.88, "ωB97M-V": 6.68}, "agreement": "The 4 methods with dispersion agree on the sign, and span 1.14 eV, or 17% of r²SCAN+rVV10's value. RPBE, without dispersion, has the same sign as r²SCAN+rVV10."}, {"quantity": "energy of the whole removal from this site", "definition": "[the starting surface] + 3 HCOOH → [the surface without its In atom and 3 F] + In(HCOO)₃ + 3 HF", "eV": {"r²SCAN+rVV10": 5.12, "HSE06-D3(BJ)": 4.79, "rev-vdW-DF2": 4.25, "RPBE": 3.02, "ωB97M-V": 5.25}, "agreement": "The 4 methods with dispersion agree on the sign, and span 1.00 eV, or 20% of r²SCAN+rVV10's value. RPBE, without dispersion, has the same sign as r²SCAN+rVV10."}], "notes": ["In the search for the surface with 2 HCOO on its In atom and 2 F fewer, the learned potential met a form 1.07 eV below its own lowest, in which a ligand was no longer bonded to the reacting atom, and which DFT didn't calculate. That form was passed over, so the state may be metastable.", "In the search for the surface with 3 HCOO on its In atom and 3 F fewer, the learned potential met a form 1.60 eV below its own lowest, in which a ligand was no longer bonded to the reacting atom, and which DFT didn't calculate. That form was passed over, so the state may be metastable."], "states": {"about": "All of these are r²SCAN+rVV10's, unless a key names another method. An atom's number is its place in the cell, and a bonded neighbour is any atom within about 1.3 times the sum of the covalent radii. A slab's gap and edges are those of the whole thin slab at its k-points, surface states and underside included, so they aren't the material's own. Those points omit Γ, so they can overstate even the slab's gap, and serve only to compare states. Where a molecule has no bound empty level, its LUMO is a state of its box. The dipole is the whole cell's, and is positive where its positive end is on top. Numbers differ from state to state. Positions are those of the reacting atom, its ligands and their bonded neighbours, or of the atoms around a vacancy, with the vacuum along +z.", "each": [{"state": "the starting surface", "formula": "In₄₈O₆₆F₁₂", "bonded_neighbours_Å": {"In102": "O85 2.11, O86 2.11, O84 2.11, F122 2.22, F123 2.22, F121 2.22"}, "bonds_that_tie_it_to_the_surface_Å": {"In102": [2.11, 2.11, 2.11, 2.22, 2.22, 2.22]}, "bader_charges_e": {"In102": 2.03}, "gap_eV": {"r²SCAN+rVV10": 1.99, "HSE06-D3(BJ)": 2.96}, "band_edges_from_the_vacuum_eV": {"r²SCAN+rVV10": {"highest_filled": -7.25, "lowest_empty": -5.26}, "HSE06-D3(BJ)": {"highest_filled": -7.94, "lowest_empty": -4.98}}, "dipole_e_Å": 0.04, "positions_Å": "O84 15.99 0.97 12.30; O85 14.33 -1.93 12.30; O86 12.65 0.96 12.30; In102 14.32 0.00 13.16; F121 14.38 1.89 14.32; F122 12.66 -0.89 14.32; F123 15.92 -0.99 14.32"}, {"state": "the surface with 2 HCOO on its In atom and 2 F fewer", "formula": "In₄₈C₂H₂O₇₀F₁₀", "other_starts_relaxed_by_dft_lie_higher_by_eV": [0.1, 0.11, 0.24], "bonded_neighbours_Å": {"In102": "O84 2.09, O85 2.09, O86 2.10, O129 2.28, O127 2.30, F121 2.26"}, "bonds_that_tie_it_to_the_surface_Å": {"In102": [2.09, 2.09, 2.1, 2.26]}, "ligands'_bonds_to_metal_atoms_Å": ["HCOO: O125–In111 2.21, O127–In101 2.35, O127–In102 2.30", "HCOO: O129–In100 2.49, O129–In102 2.28, O131–In109 2.20"], "rise_from_its_starting_place_Å": -0.06, "bader_charges_e": {"In102": 1.98, "O125": -1.21, "O127": -1.31, "O129": -1.31, "O131": -1.21, "sum over the ligands": -1.4}, "gap_eV": {"r²SCAN+rVV10": 2.03, "HSE06-D3(BJ)": 2.99}, "dipole_e_Å": 0.42}, {"state": "the surface with 3 HCOO on its In atom and 3 F fewer", "formula": "In₄₈C₃H₃O₇₂F₉", "other_starts_relaxed_by_dft_lie_higher_by_eV": [0.2, 0.2, 0.2], "bonded_neighbours_Å": {"In102": "O84 2.09, O85 2.09, O86 2.09, O134 2.32, O128 2.32, O124 2.32"}, "bonds_that_tie_it_to_the_surface_Å": {"In102": [2.09, 2.09, 2.09]}, "ligands'_bonds_to_metal_atoms_Å": ["HCOO: O124–In99 2.39, O124–In102 2.32, O126–In110 2.21", "HCOO: O128–In100 2.39, O128–In102 2.32, O130–In109 2.21", "HCOO: O132–In111 2.21, O134–In101 2.39, O134–In102 2.32"], "rise_from_its_starting_place_Å": -0.09, "bader_charges_e": {"In102": 1.96, "O124": -1.31, "O126": -1.21, "O128": -1.31, "O130": -1.21, "O132": -1.21, "O134": -1.31, "sum over the ligands": -2.12}, "gap_eV": {"r²SCAN+rVV10": 2.05, "HSE06-D3(BJ)": 3.01}, "band_edges_from_the_vacuum_eV": {"r²SCAN+rVV10": {"highest_filled": -6.72, "lowest_empty": -4.67}, "HSE06-D3(BJ)": {"highest_filled": -7.41, "lowest_empty": -4.4}}, "dipole_e_Å": 0.55, "positions_Å": "O84 15.97 1.04 12.31; O85 14.40 -1.95 12.31; O86 12.60 0.90 12.31; In99 17.85 -0.01 13.09; In100 12.56 3.06 13.09; In101 12.55 -3.05 13.09; In102 14.32 0.00 13.07; In109 16.30 3.00 13.53; In110 15.93 -3.22 13.52; In111 10.73 0.22 13.53; O124 16.03 -0.35 14.60; C125 16.08 -1.13 15.62; O126 15.98 -2.36 15.56; H127 16.21 -0.66 16.60; O128 13.77 1.66 14.60; C129 14.42 2.08 15.62; O130 15.54 2.62 15.56; H131 13.95 1.96 16.60; O132 11.45 -0.26 15.56; C133 12.47 -0.95 15.62; O134 13.16 -1.31 14.60; H135 12.81 -1.30 16.60"}, {"state": "HCOOH", "formula": "CH₂O₂", "bonded_neighbours_Å": {"H1": "O2 0.97"}, "bader_charges_e": {"H1": 0.59, "O4": -1.21}}, {"state": "HF", "formula": "HF", "bonded_neighbours_Å": {"H1": "F2 0.92"}, "bader_charges_e": {"H1": 0.72, "F2": -0.72}}, {"state": "the surface without its In atom and 3 F", "formula": "In₄₇O₆₆F₉", "other_starts_relaxed_by_dft_lie_higher_by_eV": [0.38, 0.4, 0.47], "bonded_neighbours_Å": {"O86": "In110 2.06, In61 2.08, In100 2.13", "O85": "In109 2.06, In59 2.08, In101 2.13", "O84": "In108 2.06, In60 2.08, In99 2.13", "F120": "In110 2.12, In101 2.21", "F121": "In109 2.12, In99 2.21", "In110": "O86 2.06, O92 2.15, O89 2.15, O117 2.16, F120 2.12", "In109": "O85 2.06, O91 2.15, O88 2.15, O119 2.16, F121 2.12", "In108": "O84 2.06, O90 2.15, O87 2.15, O118 2.16, F122 2.12"}, "gap_eV": {"r²SCAN+rVV10": 1.71, "HSE06-D3(BJ)": 2.71}, "dipole_e_Å": 0.43, "positions_Å": "O84 16.06 0.93 12.23; O85 14.26 -1.97 12.23; O86 12.65 1.04 12.23; In108 16.14 2.71 13.27; In109 15.75 -2.93 13.27; In110 11.07 0.22 13.27; F120 12.13 -1.15 14.48; F121 16.41 -1.32 14.48"}, {"state": "In(HCOO)₃", "formula": "InC₃H₃O₆", "bonded_neighbours_Å": {"In1": "O4 2.21, O2 2.21, O8 2.21, O12 2.21, O10 2.21, O6 2.21, C3 2.53, C11 2.53, C7 2.53"}, "bader_charges_e": {"In1": 1.95, "O2": -1.22, "O4": -1.22, "O6": -1.22, "O8": -1.22, "O10": -1.22, "O12": -1.22}, "homo_lumo_gap_eV": {"r²SCAN+rVV10": 5.96, "HSE06-D3(BJ)": 7.16}, "positions_Å": "In1 8.25 9.40 7.89; O2 9.81 9.83 9.40; C3 10.66 9.26 8.66; O4 10.34 8.76 7.55; H5 11.70 9.20 8.99; O6 7.29 7.62 8.77; C7 6.89 7.29 7.61; O8 7.15 7.99 6.60; H9 6.30 6.37 7.49; O10 6.76 10.96 8.36; C11 7.21 11.65 7.40; O12 8.16 11.25 6.68; H13 6.75 12.63 7.19"}, {"state": "InF₃", "formula": "InF₃", "bonded_neighbours_Å": {"In1": "F4 1.92, F3 1.92, F2 1.92"}, "bader_charges_e": {"In1": 2.05, "F4": -0.68}}]}, "run_times": ["r²SCAN+rVV10 relaxation in our DFT code, with the learned potential PET-MAD choosing the steps, 17 runs (122 to 135 atoms): 87 to 416 s each on 16 vCPUs (AMD EPYC, Intel Xeon).", "r²SCAN+rVV10 single point in our DFT code, with a search for lower electronic states, 17 runs (122 to 135 atoms): 194 to 1,030 s each on 16 vCPUs (AMD EPYC, Intel Xeon).", "search for low forms with the learned potential PET-MAD and D3(BJ), 9 runs (122 to 135 atoms): 1,431 to 3,950 s each on 16 vCPUs (AMD EPYC, Intel Xeon).", "search for low forms with the learned potential PET-MAD and D3(BJ) (126 atoms): 1,986 s on 32 vCPUs (AMD EPYC).", "rev-vdW-DF2 single point in our DFT code, with a search for lower electronic states, 5 runs (122 to 135 atoms): 163 to 268 s each on 16 vCPUs (AMD EPYC).", "RPBE single point in our DFT code, with a search for lower electronic states, 5 runs (122 to 135 atoms): 143 to 231 s each on 16 vCPUs (AMD EPYC, Intel Xeon).", "HSE06-D3(BJ) single point in our DFT code, with a search for lower electronic states, 2 runs (122 to 126 atoms): 30 to 31 s each on one H200.", "ωB97M-V single point in our DFT code, with a search for lower electronic states, 2 runs (122 to 126 atoms): 99 to 112 s each on one H200.", "HSE06-D3(BJ) single point in our DFT code, with a search for lower electronic states, 2 runs (132 to 135 atoms): 1,892 to 2,059 s each on 32 vCPUs (Intel Xeon).", "ωB97M-V single point in our DFT code, with a search for lower electronic states, 2 runs (132 to 135 atoms): 8,045 to 8,211 s each on 32 vCPUs (AMD EPYC 9755).", "search for a molecule's low forms with the learned potential OrbMol-v2, 4 runs (2 to 13 atoms): 11 to 29 s each on 8 vCPUs (AMD EPYC).", "r²SCAN+rVV10 relaxation of a molecule in our DFT code, with the learned potential OrbMol-v2 choosing the steps, 4 runs (2 to 13 atoms): 12 to 45 s each on 16 vCPUs (AMD EPYC).", "r²SCAN+rVV10 single point of a molecule in our DFT code, with a search for lower electronic states, 3 runs (2 to 5 atoms): 32 to 40 s each on 8 vCPUs (AMD EPYC).", "rev-vdW-DF2 single point of a molecule in our DFT code, with a search for lower electronic states, 3 runs (2 to 5 atoms): 18 to 21 s each on 8 vCPUs (AMD EPYC).", "RPBE single point of a molecule in our DFT code, with a search for lower electronic states, 3 runs (2 to 5 atoms): 9 to 13 s each on 8 vCPUs (AMD EPYC).", "HSE06-D3(BJ) single point of a molecule in our DFT code, with a search for lower electronic states, 3 runs (2 to 5 atoms): 19 to 28 s each on 8 vCPUs (AMD EPYC).", "ωB97M-V single point of a molecule in our DFT code, with a search for lower electronic states, 3 runs (2 to 5 atoms): 58 to 72 s each on 8 vCPUs (AMD EPYC).", "HSE06-D3(BJ) single point in our DFT code, with a search for lower electronic states (122 atoms): 34 s on one H100.", "ωB97M-V single point in our DFT code, with a search for lower electronic states (122 atoms): 114 s on one H100.", "r²SCAN+rVV10 single point of a molecule in our DFT code, with a search for lower electronic states (13 atoms): 55 s on 16 vCPUs (AMD EPYC).", "rev-vdW-DF2 single point of a molecule in our DFT code, with a search for lower electronic states (13 atoms): 36 s on 16 vCPUs (AMD EPYC).", "RPBE single point of a molecule in our DFT code, with a search for lower electronic states (13 atoms): 19 s on 16 vCPUs (AMD EPYC).", "HSE06-D3(BJ) single point of a molecule in our DFT code, with a search for lower electronic states (13 atoms): 17 s on one H200.", "ωB97M-V single point of a molecule in our DFT code, with a search for lower electronic states (13 atoms): 22 s on one H100."]}